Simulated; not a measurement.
{"formula": "Ag2CuSbS4", "space_group": "I-42m", "property": "Seebeck coefficient against doping and temperature", "of": {"carriers": "holes"}, "method": {"name": "Boltzmann equation at a constant relaxation time, on HSE06's bands with spin–orbit coupling", "program": "The DFT code and BoltzTraP2 26.3.1", "known_error": "In our tests on five undoped semimetals at 300 K, it had the wrong sign in two, and missed the measured coefficients by 8 to 79 μV/K, while it gave another, Fe₂VAl, a false gap of about 1 eV. In later tests with the DFT code on ScAs and WSi₂, whose bands overlap by over 1 eV, it had the right signs, and missed their small coefficients by up to 7 μV/K. In our tests on 16 doped crystals with gaps under 1 eV in r²SCAN, it missed 66 measured coefficients by 20 μV/K in the median, and nine in ten by under 70. Our tests had bands that were fitted to HSE06's levels at fewer k-points."}, "notes": ["Each mass is that of one parabolic band with as many holes and the same conductivity or Seebeck coefficient. Those are of the holes alone, and count the undoped crystal's own among them.", "The values without an axis are for grains of all orientations side by side.", "While one sign of carrier conducts, the coefficient depends on how the relaxation time changes with energy, and not on its length. The second set of values has scattering in proportion to the density of states, which in doped crystals missed measurements by more, nearly always falling short, and sometimes had the wrong sign.", "Doping only moves the Fermi level in the static crystal's bands, which is crude at 10²¹ per cm³. Phonon drag and polarons are left out, and whether the crystal can be so doped or so heated isn't calculated.", "The remaining notes are on the crystal's structure and ground state.", "r²SCAN puts Cu's and Ag's filled d levels too high, so such a compound's gap is typically 0.6 to 1.1 eV too narrow, and can close."], "caution": "Some of these results are doubtful; see the notes after them.", "values": {"net_doping_per_cm3": [1e+18, 1e+19, 1e+20, 1e+21], "seebeck_coefficient_microvolt_per_K": {"300 K": [530, 334, 155, 57], "600 K": [632, 441, 251, 111], "900 K": [68, 488, 318, 152]}, "seebeck_coefficient_with_scattering_by_density_of_states_microvolt_per_K": {"300 K": [453, 262, 99, 6], "600 K": [424, 358, 172, 30], "900 K": [-392, 92, 224, 66]}, "seebeck_coefficient_by_axis_microvolt_per_K": {"a": {"300 K": [531, 335, 154, 54], "600 K": [628, 438, 248, 107], "900 K": [30, 481, 313, 148]}, "c": {"300 K": [530, 334, 156, 64], "600 K": [640, 448, 259, 119], "900 K": [160, 503, 328, 162]}}, "conductivity_over_relaxation_time_1e18_per_ohm_m_s": {"300 K": [0.044, 0.44, 4.1, 28], "600 K": [0.036, 0.36, 3.4, 26], "900 K": [0.082, 0.3, 2.8, 23]}, "conductivity_over_relaxation_time_by_axis_1e18_per_ohm_m_s": {"a": {"300 K": [0.046, 0.45, 4.3, 28], "600 K": [0.037, 0.37, 3.5, 26], "900 K": [0.087, 0.3, 2.8, 23]}, "c": {"300 K": [0.041, 0.41, 3.8, 29], "600 K": [0.034, 0.34, 3.3, 27], "900 K": [0.071, 0.29, 2.8, 24]}}, "undoped_seebeck_coefficient_microvolt_per_K": {"600 K": -324, "900 K": -215}, "undoped_seebeck_coefficient_with_scattering_by_density_of_states_microvolt_per_K": {"600 K": -565, "900 K": -368}, "undoped_seebeck_coefficient_by_axis_microvolt_per_K": {"a": {"600 K": -345, "900 K": -242}, "c": {"600 K": -266, "900 K": -141}}, "undoped_conductivity_over_relaxation_time_1e18_per_ohm_m_s": {"600 K": 0.0057, "900 K": 0.097}, "undoped_conductivity_over_relaxation_time_by_axis_1e18_per_ohm_m_s": {"a": {"600 K": 0.0062, "900 K": 0.11}, "c": {"600 K": 0.0046, "900 K": 0.079}}, "undoped_carriers_of_each_sign_per_cm3": {"600 K": 3.3e+16, "900 K": 7.6e+17}, "fermi_level_below_the_valence_band_top_eV": {"300 K": [-0.09, -0.02, 0.05, 0.21], "600 K": [-0.24, -0.12, 0.0, 0.19], "900 K": [-0.41, -0.26, -0.07, 0.15]}, "conductivity_mass_in_electron_masses": {"300 K": [0.64, 0.64, 0.68, 1.0], "600 K": [0.78, 0.79, 0.82, 1.1], "900 K": [0.97, 0.98, 1.0, 1.2]}, "seebeck_mass_in_electron_masses": {"300 K": [1.3, 1.3, 1.4, 1.9], "600 K": [1.5, 1.5, 1.6, 2.0], "900 K": [1.8, 1.8, 1.8, 2.1]}, "highest_power_factor_over_relaxation_time_1e10_W_per_m_K2_s": {"300 K": 10, "600 K": 32, "900 K": 53}, "doping_at_that_power_factor_per_cm3": {"300 K": 1e+20, "600 K": 1e+21, "900 K": 1e+21}, "seebeck_coefficient_at_that_power_factor_microvolt_per_K": {"300 K": 140, "600 K": 111, "900 K": 152}, "gap_of_these_bands_eV": 0.68}, "structure": {"cell": {"a": 5.452, "c": 12.05}, "sites": [["Ag", "4d", 0, 0.5, 0.25], ["Cu", "2a", 0, 0, 0], ["Sb", "2b", 0, 0, 0.5], ["S", "8i", 0.2422, 0.2422, 0.1125]], "relaxed_in": "r²SCAN", "starting_structure": "a calculated one from the Alexandria database"}, "ground_state": {"method": "r²SCAN", "program": "dft", "energy_above_hull_meV_per_atom": 33, "magnetic_order": "none"}, "notes_on_the_results": {"notes": ["HSE06's levels were calculated at every k-point. A rough fit to them, from r²SCAN's bands, served only to choose the first of those k-points.", "The bands have a gap of 0.68 eV, against a gap of 0.01 eV in r²SCAN with spin–orbit coupling. HSE06 was made self-consistent on a thin k-mesh, which can widen a narrow gap by about 0.05 eV.", "Within 0.3 eV of their top, the valence bands have maxima at Γ (one valley) and at Γ (one valley, 0.03 eV lower).", "The sums count the calculated bands' states within 1.2 eV of the band edges, with BoltzTraP2's limit on the Fermi function's argument (fd._FD_XMAX) set to 60. For the second set, our script finds the mean squared velocity at each energy in bins of 0.005 meV, on up to eight randomly shifted k-meshes.", "BoltzTraP2 interpolated the bands from 136 k-points that symmetry leaves distinct, and misses further points near the edges by about 1 meV. As a check, the sums were repeated with those further points in the interpolation, with other random shifts. That changes the given tables of Seebeck coefficients and conductivities by 1% or less, with a coefficient's size taken as at least 86 μV/K and at most 500.", "If the real crystal has a gap, even HSE06 may leave it too narrow or closed, since the structure was relaxed without one, which can move the bonds that set it.", "The undoped crystal's own electrons and holes change the coefficient by 10 μV/K or more up to 10¹⁹ per cm³ at 900 K, and the second set's often at heavier doping and lower temperature too. Those values hang on the gap, and on giving electrons and holes the same relaxation time.", "The undoped values hang on the gap, and the coefficient above all on the assumption that electrons and holes have the same relaxation time. At 600 K they hold only for a perfect crystal, since a real one's defects can outnumber so few carriers. At 300 K so few carriers cross the gap that they aren't given.", "The highest power factor is sought among the dopings of 10¹⁷ to 10²¹ per cm³ that give the coefficient the carriers' own sign, and leave the Fermi level within 0.5 eV of the gap. At 600 and 900 K it is still rising at one of those limits."]}, "run_times": {"this_property": ["r²SCAN+SOC single point with band energies, 7 runs (8 atoms, 288 k-points): from 11 s (bands at 6 k-points) to 29 s (bands at 99 k-points) on 16 vCPUs (AMD EPYC), summing to 2.6 min.", "Gaussian-process model of a hybrid's correction to the bands, 4 runs: 1 to 2 s each on 4 vCPUs (Intel Xeon), summing to 7 s.", "HSE06+SOC single point with band energies, 5 runs (8 atoms, 3×3×3 k-mesh, light settings): from 2.1 min (bands at 14 k-points) to 26 min (bands at 180 k-points) on 16 vCPUs, summing to 41 min.", "BoltzTraP2, band interpolation and Boltzmann transport, 2 runs (8 atoms, 12 bands): 54 s (136 irreducible k-points) and 59 s (168 irreducible k-points) on 4 vCPUs (Intel Xeon).", "BoltzTraP2, band interpolation and search for valleys (8 atoms, 12 bands, 136 irreducible k-points): 13 s on 4 vCPUs (Intel Xeon).", "Together these used 12 vCPU-hours."]}}